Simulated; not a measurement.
{"formula": "Ba2TaVO6", "space_group": "I4/mmm", "property": "electronic permittivity and Born charges", "method": {"name": "HSE06 perturbation theory, with the ions held, on the structure from r²SCAN+U (U = 1 eV on V), in its magnetic order", "program": "dft", "known_error": "In our tests of HSE06 on 15 magnetic insulators, beside four in which it gave no value or didn't finish, the electronic permittivity was typically 6% from the measured one, and no crystal's mean error was much over 10%, except in two compounds of Eu, whose values were 20 and 51% too high."}, "notes": ["The indices and the reflectance, at normal incidence, hold well below the gap and above the vibrations, and the polarisability is by Clausius and Mossotti's relation. A single permittivity is a mean over directions, and the single index and the reflectance follow from the mean electronic permittivity. The principal indices are listed lowest first, and the birefringence is their spread.", "Tensors have x along a and y in the plane of a and b, and a Born tensor is that of the atom at its site's listed position, with a row for each direction of the field. An element's sites are numbered in the structure's order.", "The structure's stability wasn't tested in HSE06.", "The values leave out spin–orbit coupling.", "The remaining notes are on the crystal's structure and ground state.", "In our tests on oxides, the gap in r²SCAN with a U missed measured ones by 0.5 eV on average, and was about as often too wide as too narrow.", "r²SCAN+U can choose the wrong magnetic order, or give one to a crystal that really has none.", "With a U, an order of the d orbitals can distort a crystal far more than it really does."], "caution": "Some of these results are doubtful; see the notes after them.", "values": {"electronic_permittivity": 4.75, "refractive_index": 2.18, "principal_refractive_indices": [2.148, 2.195, 2.195], "birefringence": 0.048, "reflectance_below_the_gap": 0.138, "electronic_polarisability_Å3_per_formula_unit": 17.6, "electronic_permittivity_tensor": [[4.82, 0, 0], [0, 4.82, 0], [0, 0, 4.61]], "born_charges_e": [{"site": "Ba", "mean": 2.78, "tensor": [[2.79, 0, 0], [0, 2.79, 0], [0, 0, 2.78]]}, {"site": "Ta", "mean": 7.13, "tensor": [[7.26, 0, 0], [0, 7.26, 0], [0, 0, 6.88]]}, {"site": "V", "mean": 4.28, "tensor": [[4.75, 0, 0], [0, 4.75, 0], [0, 0, 3.34]]}, {"site": "O1", "mean": -2.71, "tensor": [[-1.94, 0, 0], [0, -1.94, 0], [0, 0, -4.27]]}, {"site": "O2", "mean": -2.89, "tensor": [[-3.43, -1.42, 0], [-1.42, -3.43, 0], [0, 0, -1.81]]}]}, "structure": {"cell": {"a": 5.687, "c": 8.227}, "sites": [["Ba", "4d", 0, 0.5, 0.25], ["Ta", "2a", 0, 0, 0], ["V", "2b", 0, 0, 0.5], ["O", "4e", 0, 0, 0.2422], ["O", "8h", 0.2492, 0.2492, 0]], "relaxed_in": "r²SCAN+U (U = 1 eV on V)", "starting_structure": "a calculated one from the Alexandria database"}, "ground_state": {"method": "r²SCAN+U", "program": "dft", "energy_above_hull_meV_per_atom": 0, "magnetic_order": "antiferromagnetic"}, "notes_on_the_results": {"notes": ["Where the gap without exact exchange is narrow or closed, as it is here, HSE06's electronic permittivity can be far off.", "The remaining notes are on the crystal's structure and ground state.", "The crystal's relaxation began in space group Fm-3m with 10 atoms in the primitive cell, and didn't keep that symmetry.", "The lowest calculated mixture of competing phases rests on the fitted energy of V, with which that metal's compounds are usually off by 0.1 eV for each of its atoms, and seldom by over 0.3. Alloys and other metal-rich compounds of V are left out in r²SCAN+U, and one of them might lower the mixture.", "Against the structure on which the magnetic orders were first compared, the lowest one's relaxation strains the crystal by up to 1.6%."]}, "run_times": {"this_property": ["HSE06 single point (20 atoms, 36 k-points, spin-polarised): 3.1 min on 16 vCPUs (AMD EPYC).", "HSE06 DFPT permittivity and Born charges with their ground state (20 atoms, 36 k-points, further k-points of its own for the field's response, spin-polarised): 3.6 min on 32 vCPUs (AMD EPYC).", "Together these used 2.8 vCPU-hours."]}}